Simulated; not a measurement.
{"formula": "Zn7In", "space_group": "Fm-3m", "property": "optical response and colour of a metal", "method": {"name": "r²SCAN", "program": "dft", "known_error": "In our tests on 21 metals, its reflectance near 633 nm missed the measured one by 4 percentage points in the median, but by 19 to 28 in copper, TiN and AuAl₂, and in an earlier test by 38 in VN."}, "notes": ["The spectrum is that of independent particles, without local fields or spin–orbit coupling. The free electrons' damping isn't calculated, but taken as 0.1 eV. The transitions between bands are smeared by 0.1 eV, and their lifetimes, which would smooth peaks and dips, are left out.", "A reflectance is a flat surface's at normal incidence, and the colour is that of its mirror reflection in daylight. They and ε are means over polarisations. The film is free-standing and has that mean ε, and the sunlight is AM1.5G. The sphere is far smaller than the wavelength, and a value for a range is a mean over photon energy. The dip is the lowest clear local minimum from 390 to 750 nm, and its place is only rough.", "The lowest plasmon is taken as the first energy at which ε₁ rises through zero with an ε₂ under 2, or under 5 if that zero is sharp. The strongest peak of energy loss can lie far higher. Over 8 eV ε₁ often grazes zero, so the plasmon can be many eV wide, and another zero could have counted. Its energy hasn't been tested against measurement."], "structure": {"cell": {"a": 7.97}, "sites": [["Zn", "4a", 0, 0, 0], ["Zn", "24d", 0, 0.25, 0.25], ["In", "4b", 0.5, 0.5, 0.5]], "relaxed_in": "r²SCAN", "starting_structure": "a calculated one from the Alexandria database"}, "values": {"unscreened_plasma_energy_of_free_electrons_eV": 11.81, "lowest_plasmon_eV": 11.87, "interband_onset_eV": null, "reflectance_percent": {"450 nm": 78, "550 nm": 83, "633 nm": 96, "650 nm": 96}, "permittivity_at_633_nm": {"ε1": -31, "ε2": 3.9}, "dip_in_reflectance": {"wavelength_nm": 490, "reflectance_percent": 76}, "interband_ε2": {"0.5 eV": 36, "0.75 eV": 10, "1 eV": 4.8, "1.25 eV": 2.9, "1.5 eV": 2.0, "2 eV": 2.4, "3 eV": 10, "5 eV": 1.2}, "plasmonic_quality_−ε1/ε2_at_633_nm": 8.0, "colour_CIELAB": {"L*": 94, "a*": 6, "b*": 5, "C*": 8}, "sunlight_absorbed_by_an_opaque_piece_percent": 8, "daylight_through_a_10_nm_film_percent": 24, "absorption_of_a_small_sphere_in_water_um2_per_um3": {"400 to 700 nm": 6.6, "700 to 1350 nm": 0.22}, "mean_interband_ε2_from_800_to_2500_nm": 7.9}, "ground_state": {"method": "r²SCAN", "program": "dft", "energy_above_hull_meV_per_atom": 102, "magnetic_order": "none"}, "notes_on_the_results": {"notes": ["With the transitions between bands, the lowest plasmon lies at 11.87 eV, where the mean ε₁ rises through zero and ε₂, with the free electrons' part, is 0.65.", "Up to 8 eV, the mean ε₂ of the transitions between bands has a local peak of 14 at 2.7 eV. It is already over 1 at 0.3 eV, the lowest energy that is looked at, so no onset is given. A clear window, in which it stays under 1 just above the plasmon, is looked for only where the plasmon lies under 5 eV.", "Between 0.5 and 5 eV, a small sphere of it in water absorbs with its most prominent peak at 2.52 eV, where its cross-section for each volume is 9.8 μm² per μm³ and ε is −17 + 14i. By 5 eV that cross-section has risen further, to 61. The sphere's plasmon needs ε₁ near −3.5 and a small ε₂."]}, "run_times": {"this_property": ["r²SCAN single point with independent-particle optics (8 atoms, 8×8×8 k-mesh, 91 bands, k·p interpolation between the k-points): 44 s on 4 vCPUs (Intel Xeon)."]}}